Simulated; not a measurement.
{"formula": "FeGe2", "space_group": "I4/mcm", "property": "relaxed structure and ground state", "method": {"name": "rev-vdW-DF2", "program": "VASP 6.6.1", "in_general": "The crystal is relaxed with density functional theory in VASP, a plane-wave PAW code, using rev-vdW-DF2, a nonlocal van der Waals functional, with spin. DFT starts from a learned potential's guess (PET-MAD or PET-OMat) where that lies near the starting structure, and from the starting structure too where the guess goes far. A few collinear magnetic orders are tried wherever a moment survives, and the relaxation keeps the starting symmetry unless such an order lowers it. All this is at 0 K, for perfectly ordered crystals, without zero-point energy, spin–orbit coupling or a Hubbard U. VASP gives the energies, forces and stresses, and our own optimiser moves the atoms and the cell, with the stress corrected for the finite cutoff.", "caveats": ["This functional's exchange is a GGA's, which makes a magnetic insulator's gap far too narrow, or closes it. In our test rev-vdW-DF2 gave NiCl₂ 1.0 eV, where HSE06 gave 4.2."]}, "notes": ["This functional's exchange is a GGA's, which makes a magnetic insulator's gap far too narrow, or closes it. In our test rev-vdW-DF2 gave NiCl₂ 1.0 eV, where HSE06 gave 4.2."], "values": {"volume_Å3_per_atom": 14.15, "density_g_per_cm3": 7.87, "formation_energy_eV_per_atom": -0.074, "band_gap_eV": 0.0, "magnetic_order": "antiferromagnetic", "net_spin_moment_μB_per_formula_unit": 0.0, "largest_atomic_spin_moment_μB": 1.36}, "structure": {"cell": {"a": 5.873, "c": 4.922}, "sites": [["Fe", "4a", 0, 0, 0.25], ["Ge", "8h", 0.1565, 0.6565, 0]], "relaxed_in": "rev-vdW-DF2", "starting_structure": "a calculated one from the Materials Project", "before_relaxation": {"space_group": "I4/mcm", "cell": {"a": 5.919, "c": 4.903}, "sites": [["Fe", "4a", 0, 0, 0.25], ["Ge", "8h", 0.1549, 0.6549, 0]]}}, "notes_on_the_results": {"notes": ["Relaxed FeGe₂: space group I4/mcm, 6 atoms in the primitive cell, 14.15 Å³ per atom, 7.87 g/cm³", "Neighbours: Fe has 2 Fe at 2.46 Å and 8 Ge at 2.54 Å. Ge has 4 Fe at 2.54 Å and 3 Ge (1 at 2.60 and 2 at 2.91 Å).", "Formation energy: −0.074 eV per atom, from ferromagnetic bcc Fe (space group Im-3m) and Ge (space group Fd-3m).", "Magnetism: antiferromagnetic, with no net moment. Spins are parallel out to 2.46 Å, and opposed in half of the Fe–Fe pairs at 4.15 Å and in half at 4.83 Å. The spins form alternating (110) layers, 4.2 Å apart. The moments within atomic spheres, whose radii are about 0.4 of each atom's shortest bond and so grow with it, are Fe ±1.36; Ge ±0.03 and 0.00 μB.", "This is the lowest state found from 17 collinear starts. On the structure relaxed from parallel spins, rougher runs with fewer k-points give the states these energies in meV per Fe, by the share of Fe–Fe pairs that are opposed: this order (none at 2.47 Å, half at 4.15 Å and all at 5.86 Å), −26; none at 2.47 Å, all at 4.15 Å and none at 5.86 Å, −24; none at 2.47 Å, 3/4 at 4.15 Å and half at 5.86 Å, −22; none at 2.47 Å, half at 4.15 Å and half at 5.86 Å, −14.6; parallel, 0; all at 2.47 Å, all at 4.15 Å and none at 5.86 Å (1.0 μB on Fe), +121. With each relaxed and with the full k-points, this state lies 22 meV per Fe below parallel spins. The list leaves out further states, from +46 up.", "Band gap (rev-vdW-DF2): none, so it is a metal. The density of states at the Fermi level, averaged over about 0.1 eV, is 0.33 per eV per atom."]}, "run_times": {"this_calculation": ["VASP, rev-vdW-DF2 single point, 16 runs: from 28 s (6 atoms, 45 k-points, spin-polarised, light settings) to 7.7 min (12 atoms, 256 k-points, spin-polarised) on 16 vCPUs, summing to 44 min.", "VASP, rev-vdW-DF2 single point, 4 runs (24 atoms, 64 k-points, spin-polarised, light settings): 3.9 to 8.8 min each on 32 vCPUs, summing to 27 min.", "The learned potential PET-OMat, finite-difference Hessian to precondition DFT's relaxation, 5 runs: from 7 s (6 atoms) to 11 s (12 atoms) on 4 vCPUs (AMD EPYC), summing to 45 s.", "VASP, rev-vdW-DF2 relaxation, 5 runs (spin-polarised): from 5.0 min (6 atoms, 8×8×8 k-mesh, 3 steps) to 25 min (12 atoms, 256 k-points, 4 steps) on 16 vCPUs, summing to 53 min.", "VASP, rev-vdW-DF2 single point with band energies (12 atoms, 256 k-points, bands at 133 k-points, spin-polarised): 17 min on 16 vCPUs (AMD EPYC).", "Together these used 45 vCPU-hours."]}}